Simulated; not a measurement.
{"series": "Fe through openings in monolayer InSe", "what_changes": "the opening", "about": "These values are gathered from the members' own records, and the series may have further members that aren't given here. A pair of members is compared in the methods that have both. The methods disagree on it if two put it in opposite orders, each by more than any stated margin, and it's otherwise too close to tell if one is within that margin. Signs are counted likewise. A percentage is null where the mean size is within the margin. Agreement between methods doesn't show that they're right.", "quantities": [{"quantity": "the barrier for one neutral atom to pass through, from where it lands on the upper face (0 where it falls into the opening; a low one can hide a deep trap, as it leaves out the energy to get away), in eV", "methods_and_checks": ["Plane-wave PAW DFT in our DFT code, on a neutral, free-standing sheet. r²SCAN+rVV10 (in TaS₂ and NbS₂, rev-vdW-DF2) relaxed the minima and paths, which the learned potential PET-MAD-S 1.6 proposed, and the other functionals are single points at its structures. The barriers are unchecked, as we found no measured one for a metal's passage through a known opening. Against related measurements, mostly on supported sheets or bulk crystals, r²SCAN+rVV10 missed two of our marks. Taking a top under the free atom's energy plus 0.3 eV as passable, it gave 4 of 5 reported outcomes (3 of them inferred with DFT's help), but not the only one that was blocked, Au at bilayer silica. For K on graphene it gave a binding 46% (0.46 eV) stronger, and a height just over 7% lower, than those on graphite, against marks of 25% and 7%. It met our marks on 6 bond lengths in graphene's holes (1.2% off on average; 4 are EXAFS fits of N-doped carbon powders) and on adatoms' sites and magnetism (5 of 6 right, but not Co's site). The search can miss a lower path or minimum. A second one, with other random starts and twice the effort, moved 5 of 58 random cases' barriers by over 0.1 eV: one down by 0.4 eV (53%), and four up by 8 to 14%. Another learned potential led DFT to a barrier over 0.1 eV lower in 2 of 27 (by 4 to 5%), and to such a deeper minimum in 1 of 28 (by 7% of its binding). Cells about twice as large moved 10 barriers by 0.05 eV on average (1.5% of their mean, but 45% of the smallest), and their binding energies by up to 7%, though the cases that depend most on the k-mesh weren't among them. In 4 cases VASP, on the same structures, differed by up to 0.02 eV in the barrier (at most 8%) and up to 0.13 eV in the binding energy (29% of that one)."], "members": [{"member": "no defect", "note": "From above the atom can stop at a height of 2.9 Å, but a way that never rises more than 0.1 eV above that leads on to a minimum that is 0.45 eV lower, in r²SCAN+rVV10 on the coarser k-mesh, if the spin changes freely. So that minimum is taken as the landing. A trap lies on the path, out of which the atom has to climb about 1.2 eV in r²SCAN+rVV10, more than the barrier from above.", "r²SCAN+rVV10": 0.89, "HSE06+rVV10": 0.7, "rev-vdW-DF2": 0.84, "RPBE": 0.92}, {"member": "one Se vacancy in the upper face", "r²SCAN+rVV10": 0.97, "HSE06+rVV10": 0.85, "rev-vdW-DF2": 0.88, "RPBE": 0.96}], "agreement": {"margin": 0.1, "all methods": {"on_each_member's_sign": {"agree": 2, "disagree": 0}, "on_each_pair's_order": {"agree": 0, "disagree": 0, "too_close_to_tell": 1}}, "HSE06+rVV10 against r²SCAN+rVV10": {"on_each_member's_sign": {"agree": 2, "disagree": 0}, "on_each_pair's_order": {"agree": 0, "disagree": 0, "too_close_to_tell": 1}, "mean_difference": -0.155, "mean_absolute_difference_as_percent_of_the_mean_size": 16.7, "mean_absolute_difference_in_changes_between_members_as_percent_of_their_mean_size": null}, "rev-vdW-DF2 against r²SCAN+rVV10": {"on_each_member's_sign": {"agree": 2, "disagree": 0}, "on_each_pair's_order": {"agree": 0, "disagree": 0, "too_close_to_tell": 1}, "mean_difference": -0.07, "mean_absolute_difference_as_percent_of_the_mean_size": 7.5, "mean_absolute_difference_in_changes_between_members_as_percent_of_their_mean_size": null}, "RPBE against r²SCAN+rVV10": {"on_each_member's_sign": {"agree": 2, "disagree": 0}, "on_each_pair's_order": {"agree": 0, "disagree": 0, "too_close_to_tell": 1}, "mean_difference": 0.01, "mean_absolute_difference_as_percent_of_the_mean_size": 2.2, "mean_absolute_difference_in_changes_between_members_as_percent_of_their_mean_size": null}}}, {"quantity": "the atom's binding energy in the deepest minimum that was found at the opening with the sheet's atoms in their places, from the free atom (positive where it binds), in eV", "methods_and_checks": ["Plane-wave PAW DFT in our DFT code, on a neutral, free-standing sheet. r²SCAN+rVV10 (in TaS₂ and NbS₂, rev-vdW-DF2) relaxed the minima and paths, which the learned potential PET-MAD-S 1.6 proposed, and the other functionals are single points at its structures. The barriers are unchecked, as we found no measured one for a metal's passage through a known opening. Against related measurements, mostly on supported sheets or bulk crystals, r²SCAN+rVV10 missed two of our marks. Taking a top under the free atom's energy plus 0.3 eV as passable, it gave 4 of 5 reported outcomes (3 of them inferred with DFT's help), but not the only one that was blocked, Au at bilayer silica. For K on graphene it gave a binding 46% (0.46 eV) stronger, and a height just over 7% lower, than those on graphite, against marks of 25% and 7%. It met our marks on 6 bond lengths in graphene's holes (1.2% off on average; 4 are EXAFS fits of N-doped carbon powders) and on adatoms' sites and magnetism (5 of 6 right, but not Co's site). The search can miss a lower path or minimum. A second one, with other random starts and twice the effort, moved 5 of 58 random cases' barriers by over 0.1 eV: one down by 0.4 eV (53%), and four up by 8 to 14%. Another learned potential led DFT to a barrier over 0.1 eV lower in 2 of 27 (by 4 to 5%), and to such a deeper minimum in 1 of 28 (by 7% of its binding). Cells about twice as large moved 10 barriers by 0.05 eV on average (1.5% of their mean, but 45% of the smallest), and their binding energies by up to 7%, though the cases that depend most on the k-mesh weren't among them. In 4 cases VASP, on the same structures, differed by up to 0.02 eV in the barrier (at most 8%) and up to 0.13 eV in the binding energy (29% of that one)."], "members": [{"member": "no defect", "r²SCAN+rVV10": 2.61, "HSE06+rVV10": 1.69, "rev-vdW-DF2": 2.81, "RPBE": 2.17}, {"member": "one Se vacancy in the upper face", "r²SCAN+rVV10": 3.92, "HSE06+rVV10": 2.98, "rev-vdW-DF2": 3.99, "RPBE": 3.34}], "agreement": {"margin": 0.1, "all methods": {"on_each_member's_sign": {"agree": 2, "disagree": 0}, "on_each_pair's_order": {"agree": 1, "disagree": 0}}, "HSE06+rVV10 against r²SCAN+rVV10": {"on_each_member's_sign": {"agree": 2, "disagree": 0}, "on_each_pair's_order": {"agree": 1, "disagree": 0}, "mean_difference": -0.93, "mean_absolute_difference_as_percent_of_the_mean_size": 28.5, "mean_absolute_difference_in_changes_between_members_as_percent_of_their_mean_size": 1.5}, "rev-vdW-DF2 against r²SCAN+rVV10": {"on_each_member's_sign": {"agree": 2, "disagree": 0}, "on_each_pair's_order": {"agree": 1, "disagree": 0}, "mean_difference": 0.135, "mean_absolute_difference_as_percent_of_the_mean_size": 4.1, "mean_absolute_difference_in_changes_between_members_as_percent_of_their_mean_size": 9.9}, "RPBE against r²SCAN+rVV10": {"on_each_member's_sign": {"agree": 2, "disagree": 0}, "on_each_pair's_order": {"agree": 1, "disagree": 0}, "mean_difference": -0.51, "mean_absolute_difference_as_percent_of_the_mean_size": 15.6, "mean_absolute_difference_in_changes_between_members_as_percent_of_their_mean_size": 10.7}}}]}